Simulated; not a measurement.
{"material": "amorphous Si₀.₇Ga₀.₃O₁.₈₅ on GaN", "family": "amorphous insulators on GaN and silicon carbide", "design": {"channel": "GaN", "host": "Si", "guest": "Ga", "share": 0.3, "nitrogen": 0}, "what": "one periodic stack of amorphous Si₀.₇Ga₀.₃O₁.₈₅ and GaN(0001), with two interfaces", "formula": "Ga132H18N120O83Si28", "method": "Quenched from the melt with the learned potential PET-MAD, and partly relaxed in r²SCAN with the channel's inner planes held. The barriers use this stack's line-up, HSE06 edges for the channel, and dielectric-dependent PBE0 edges for the vibrating glass. The channel is two mirrored halves, whose backs are capped with hydrogen and face each other across a gap.", "check_against_measurements": {"summary": "Barriers for holes were compared with 18 photoemission values from three groups, mostly of simple oxides on GaN. A change of insulator within one group's values was 0.63 eV off, against 1.03 eV for predicting no change, but among the metal oxides alone it was hardly better than predicting no change. Barriers for electrons failed the same check (1.6 eV off, no better than no change), and oxynitrides, the interface's own dipole and the other properties are unchecked.", "properties": {"barrier for holes": {"bar": "missed, with an error in a change of 0.63 eV, where 0.5 was allowed and predicting no change gives 1.03", "least_change_taken_as_resolved": "0.65 eV"}}, "failed": {"barrier for electrons": "an error in a change of 1.63 eV, against a bar of 0.50 and 1.60 for predicting no change"}}, "known_limit": "Against 12 measured cases on GaN and SiC, ten of this method's conduction edges were within about 0.8 eV, as often high as low. MgO's was about 3 eV too low, and that of an oxide of Al and Ti 1.5 eV too high. So a change in the barrier for electrons between insulators was no better than predicting none.", "caveats": ["By our own rule, a cell is partly crystallised if its cations' strongest Bragg peak is over half a perfect crystal's. Glassy ones have 0.15 to 0.4 of it, and some lie between.", "The hybrid's gaps of these glasses can miss those of real films by about 2 eV either way. Silica's is 9.9 eV against a measured 8.9 (Afanas'ev and Stesmans, 2000), and MgO's barriers on GaN are 2.3 eV for holes and 0.1 for electrons, against a measured 1.2 and 2.8 (Supardan and colleagues, 2019)."], "against_photoemission": "This very pair wasn't compared. In the check's SiO₂ on GaN, the barrier for holes is within 0.1 eV of the median of 2 series of measurements (whose values span 1.2 eV). This design may miss by another amount.", "quench_ps": 14.1, "partly_crystallised": false, "strongest_bragg_peak_of_the_cations": 0.257, "barriers_ev": {"electrons": 3.625, "holes": 1.284}, "r2scan_gap_at_one_k_point_ev": 1.381, "largest_force_left_ev_angstrom": 0.07, "structure_from_learned_potential": {"lattice_angstrom": [[9.567, 5.524, 0.0], [-9.567, 5.524, 0.0], [0.0, 0.0, 46.057]], "sites_fractional": [["Ga", 0.9991, 0.4981, 0.6099], ["Ga", 0.1698, 0.8355, 0.6069], ["Ga", 0.9945, 0.9909, 0.6125], ["Ga", 0.1624, 0.3307, 0.6069], ["Ga", 0.3315, 0.6623, 0.61], ["Ga", 0.3338, 0.1663, 0.6083], ["Ga", 0.4998, 0.4961, 0.6079], ["Ga", 0.6605, 0.8266, 0.6108], ["Ga", 0.5003, 0.0009, 0.6074], ["Ga", 0.6706, 0.329, 0.609], ["Ga", 0.8368, 0.6639, 0.6082], ["Ga", 0.8312, 0.1616, 0.6084], ["N", 0.1679, 0.6667, 0.5956], ["N", 0.3339, 0.0017, 0.5943], ["N", 0.1613, 0.1595, 0.5969], ["N", 0.3341, 0.4988, 0.5946], ["N", 0.495, 0.8306, 0.5956], ["N", 0.5032, 0.3309, 0.5955], ["N", 0.6682, 0.6623, 0.5956], ["N", 0.8321, 0.9921, 0.5968], ["N", 0.6667, 0.1647, 0.5935], ["N", 0.8333, 0.4959, 0.5952], ["N", 0.0015, 0.8343, 0.5948], ["N", 0.9944, 0.3298, 0.5942], ["Ga", 0.167, 0.6663, 0.553], ["Ga", 0.3338, 0.0004, 0.5522], ["Ga", 0.1649, 0.1646, 0.5534], ["Ga", 0.3337, 0.5005, 0.5525], ["Ga", 0.4993, 0.8327, 0.5531], ["Ga", 0.5011, 0.3331, 0.5528], ["Ga", 0.6672, 0.6665, 0.5531], ["Ga", 0.8335, 0.9986, 0.5537], ["Ga", 0.6671, 0.1669, 0.5521], ["Ga", 0.8335, 0.4991, 0.5529], ["Ga", 1.0, 0.8343, 0.5527], ["Ga", 0.9984, 0.3329, 0.5525], ["N", 0.0, 0.5, 0.5389], ["N", 0.1667, 0.8333, 0.5389], ["N", 0.0, 0.0, 0.5389], ["N", 0.1667, 0.3333, 0.5389], ["N", 0.3333, 0.6667, 0.5389], ["N", 0.3333, 0.1667, 0.5389], ["N", 0.5, 0.5, 0.5389], ["N", 0.6667, 0.8333, 0.5389], ["N", 0.5, 0.0, 0.5389], ["N", 0.6667, 0.3333, 0.5389], ["N", 0.8333, 0.6667, 0.5389], ["N", 0.8333, 0.1667, 0.5389], ["Ga", 0.0, 0.5, 0.4964], ["Ga", 0.1667, 0.8333, 0.4964], ["Ga", 0.0, 0.0, 0.4964], ["Ga", 0.1667, 0.3333, 0.4964], ["Ga", 0.3333, 0.6667, 0.4964], ["Ga", 0.3333, 0.1667, 0.4964], ["Ga", 0.5, 0.5, 0.4964], ["Ga", 0.6667, 0.8333, 0.4964], ["Ga", 0.5, 0.0, 0.4964], ["Ga", 0.6667, 0.3333, 0.4964], ["Ga", 0.8333, 0.6667, 0.4964], ["Ga", 0.8333, 0.1667, 0.4964], ["N", 0.1667, 0.6667, 0.4825], ["N", 0.3333, 1.0, 0.4825], ["N", 0.1667, 0.1667, 0.4825], ["N", 0.3333, 0.5, 0.4825], ["N", 0.5, 0.8333, 0.4825], ["N", 0.5, 0.3333, 0.4825], ["N", 0.6667, 0.6667, 0.4825], ["N", 0.8333, 1.0, 0.4825], ["N", 0.6667, 0.1667, 0.4825], ["N", 0.8333, 0.5, 0.4825], ["N", 0.0, 0.8333, 0.4825], ["N", 1.0, 0.3333, 0.4825], ["Ga", 0.1667, 0.6667, 0.44], ["Ga", 0.3333, 1.0, 0.44], ["Ga", 0.1667, 0.1667, 0.44], ["Ga", 0.3333, 0.5, 0.44], ["Ga", 0.5, 0.8333, 0.44], ["Ga", 0.5, 0.3333, 0.44], ["Ga", 0.6667, 0.6667, 0.44], ["Ga", 0.8333, 1.0, 0.44], ["Ga", 0.6667, 0.1667, 0.44], ["Ga", 0.8333, 0.5, 0.44], ["Ga", 0.0, 0.8333, 0.44], ["Ga", 1.0, 0.3333, 0.44], ["N", 0.0, 0.5, 0.4261], ["N", 0.1667, 0.8333, 0.4261], ["N", 0.0, 0.0, 0.4261], ["N", 0.1667, 0.3333, 0.4261], ["N", 0.3333, 0.6667, 0.4261], ["N", 0.3333, 0.1667, 0.4261], ["N", 0.5, 0.5, 0.4261], ["N", 0.6667, 0.8333, 0.4261], ["N", 0.5, 0.0, 0.4261], ["N", 0.6667, 0.3333, 0.4261], ["N", 0.8333, 0.6667, 0.4261], ["N", 0.8333, 0.1667, 0.4261], ["Ga", 0.0, 0.5, 0.3836], ["Ga", 0.1667, 0.8333, 0.3836], ["Ga", 0.0, 0.0, 0.3836], ["Ga", 0.1667, 0.3333, 0.3836], ["Ga", 0.3333, 0.6667, 0.3836], ["Ga", 0.3333, 0.1667, 0.3836], ["Ga", 0.5, 0.5, 0.3836], ["Ga", 0.6667, 0.8333, 0.3836], ["Ga", 0.5, 0.0, 0.3836], ["Ga", 0.6667, 0.3333, 0.3836], ["Ga", 0.8333, 0.6667, 0.3836], ["Ga", 0.8333, 0.1667, 0.3836], ["N", 0.1667, 0.6667, 0.3697], ["N", 0.3333, 1.0, 0.3697], ["N", 0.1667, 0.1667, 0.3697], ["N", 0.3333, 0.5, 0.3697], ["N", 0.5, 0.8333, 0.3697], ["N", 0.5, 0.3333, 0.3697], ["N", 0.6667, 0.6667, 0.3697], ["N", 0.8333, 1.0, 0.3697], ["N", 0.6667, 0.1667, 0.3697], ["N", 0.8333, 0.5, 0.3697], ["N", 0.0, 0.8333, 0.3697], ["N", 1.0, 0.3333, 0.3697], ["H", 0.3333, 1.0, 0.3476], ["H", 0.1667, 0.1667, 0.3476], ["H", 0.3333, 0.5, 0.3476], ["H", 0.5, 0.8333, 0.3476], ["H", 0.6667, 0.6667, 0.3476], ["H", 0.6667, 0.1667, 0.3476], ["H", 0.8333, 0.5, 0.3476], ["H", 0.0, 0.8333, 0.3476], ["H", 1.0, 0.3333, 0.3476], ["Ga", 0.0046, 0.5084, 0.0026], ["Ga", 0.1715, 0.8386, 0.0023], ["Ga", 0.0068, 0.0067, 0.0062], ["Ga", 0.1703, 0.3396, 0.9971], ["Ga", 0.3334, 0.6697, 0.0007], ["Ga", 0.3342, 0.1671, 0.0018], ["Ga", 0.4972, 0.4949, 0.9988], ["Ga", 0.6645, 0.8293, 0.9952], ["Ga", 0.4968, 0.005, 0.9995], ["Ga", 0.6745, 0.3375, 0.9988], ["Ga", 0.8337, 0.6687, 0.0025], ["Ga", 0.8352, 0.1713, 0.005], ["N", 0.169, 0.6701, 0.0165], ["N", 0.3338, 0.0015, 0.0166], ["N", 0.1682, 0.1753, 0.0146], ["N", 0.3336, 0.5015, 0.0134], ["N", 0.5062, 0.8394, 0.0117], ["N", 0.5064, 0.3334, 0.0136], ["N", 0.6643, 0.6674, 0.0127], ["N", 0.833, 0.0001, 0.0112], ["N", 0.6698, 0.1695, 0.0141], ["N", 0.8369, 0.5054, 0.0158], ["N", 0.0006, 0.8376, 0.0145], ["N", 0.0019, 0.3378, 0.0134], ["Ga", 0.1674, 0.6671, 0.0575], ["Ga", 0.3337, 0.0001, 0.0574], ["Ga", 0.1689, 0.1697, 0.0571], ["Ga", 0.3334, 0.5001, 0.0557], ["Ga", 0.5009, 0.8344, 0.0552], ["Ga", 0.5017, 0.3339, 0.056], ["Ga", 0.6651, 0.6663, 0.0557], ["Ga", 0.8313, 0.9983, 0.0568], ["Ga", 0.6654, 0.1674, 0.0567], ["Ga", 0.8334, 0.4999, 0.0572], ["Ga", 0.0006, 0.8325, 0.0575], ["Ga", 0.0021, 0.3353, 0.0567], ["N", 0.0, 0.5, 0.0703], ["N", 0.1667, 0.8333, 0.0703], ["N", 0.0, 0.0, 0.0703], ["N", 0.1667, 0.3333, 0.0703], ["N", 0.3333, 0.6667, 0.0703], ["N", 0.3333, 0.1667, 0.0703], ["N", 0.5, 0.5, 0.0703], ["N", 0.6667, 0.8333, 0.0703], ["N", 0.5, 0.0, 0.0703], ["N", 0.6667, 0.3333, 0.0703], ["N", 0.8333, 0.6667, 0.0703], ["N", 0.8333, 0.1667, 0.0703], ["Ga", 0.0, 0.5, 0.1128], ["Ga", 0.1667, 0.8333, 0.1128], ["Ga", 0.0, 0.0, 0.1128], ["Ga", 0.1667, 0.3333, 0.1128], ["Ga", 0.3333, 0.6667, 0.1128], ["Ga", 0.3333, 0.1667, 0.1128], ["Ga", 0.5, 0.5, 0.1128], ["Ga", 0.6667, 0.8333, 0.1128], ["Ga", 0.5, 0.0, 0.1128], ["Ga", 0.6667, 0.3333, 0.1128], ["Ga", 0.8333, 0.6667, 0.1128], ["Ga", 0.8333, 0.1667, 0.1128], ["N", 0.1667, 0.6667, 0.1267], ["N", 0.3333, 1.0, 0.1267], ["N", 0.1667, 0.1667, 0.1267], ["N", 0.3333, 0.5, 0.1267], ["N", 0.5, 0.8333, 0.1267], ["N", 0.5, 0.3333, 0.1267], ["N", 0.6667, 0.6667, 0.1267], ["N", 0.8333, 1.0, 0.1267], ["N", 0.6667, 0.1667, 0.1267], ["N", 0.8333, 0.5, 0.1267], ["N", 0.0, 0.8333, 0.1267], ["N", 1.0, 0.3333, 0.1267], ["Ga", 0.1667, 0.6667, 0.1692], ["Ga", 0.3333, 1.0, 0.1692], ["Ga", 0.1667, 0.1667, 0.1692], ["Ga", 0.3333, 0.5, 0.1692], ["Ga", 0.5, 0.8333, 0.1692], ["Ga", 0.5, 0.3333, 0.1692], ["Ga", 0.6667, 0.6667, 0.1692], ["Ga", 0.8333, 1.0, 0.1692], ["Ga", 0.6667, 0.1667, 0.1692], ["Ga", 0.8333, 0.5, 0.1692], ["Ga", 0.0, 0.8333, 0.1692], ["Ga", 1.0, 0.3333, 0.1692], ["N", 0.0, 0.5, 0.1831], ["N", 0.1667, 0.8333, 0.1831], ["N", 0.0, 0.0, 0.1831], ["N", 0.1667, 0.3333, 0.1831], ["N", 0.3333, 0.6667, 0.1831], ["N", 0.3333, 0.1667, 0.1831], ["N", 0.5, 0.5, 0.1831], ["N", 0.6667, 0.8333, 0.1831], ["N", 0.5, 0.0, 0.1831], ["N", 0.6667, 0.3333, 0.1831], ["N", 0.8333, 0.6667, 0.1831], ["N", 0.8333, 0.1667, 0.1831], ["Ga", 0.0, 0.5, 0.2256], ["Ga", 0.1667, 0.8333, 0.2256], ["Ga", 0.0, 0.0, 0.2256], ["Ga", 0.1667, 0.3333, 0.2256], ["Ga", 0.3333, 0.6667, 0.2256], ["Ga", 0.3333, 0.1667, 0.2256], ["Ga", 0.5, 0.5, 0.2256], ["Ga", 0.6667, 0.8333, 0.2256], ["Ga", 0.5, 0.0, 0.2256], ["Ga", 0.6667, 0.3333, 0.2256], ["Ga", 0.8333, 0.6667, 0.2256], ["Ga", 0.8333, 0.1667, 0.2256], ["N", 0.1667, 0.6667, 0.2395], ["N", 0.3333, 1.0, 0.2395], ["N", 0.1667, 0.1667, 0.2395], ["N", 0.3333, 0.5, 0.2395], ["N", 0.5, 0.8333, 0.2395], ["N", 0.5, 0.3333, 0.2395], ["N", 0.6667, 0.6667, 0.2395], ["N", 0.8333, 1.0, 0.2395], ["N", 0.6667, 0.1667, 0.2395], ["N", 0.8333, 0.5, 0.2395], ["N", 0.0, 0.8333, 0.2395], ["N", 1.0, 0.3333, 0.2395], ["H", 0.3333, 1.0, 0.2616], ["H", 0.1667, 0.1667, 0.2616], ["H", 0.3333, 0.5, 0.2616], ["H", 0.5, 0.8333, 0.2616], ["H", 0.6667, 0.6667, 0.2616], ["H", 0.6667, 0.1667, 0.2616], ["H", 0.8333, 0.5, 0.2616], ["H", 0.0, 0.8333, 0.2616], ["H", 1.0, 0.3333, 0.2616], ["O", 0.0507, 0.5128, 0.872], ["O", 0.1743, 0.8752, 0.6475], ["Si", 0.2573, 0.2641, 0.8857], ["O", 0.4898, 0.3048, 0.8515], ["O", 0.9891, 0.9534, 0.7277], ["Si", 0.6458, 0.0145, 0.8241], ["Si", 0.1501, 0.0682, 0.7295], ["O", 0.1802, 0.6994, 0.9148], ["O", 0.6123, 0.7819, 0.6477], ["O", 0.2452, 0.4775, 0.7579], ["Si", 0.4043, 0.1136, 0.9447], ["O", 0.8697, 0.4547, 0.7034], ["O", 0.0045, 0.0369, 0.8562], ["O", 0.3798, 0.3761, 0.9061], ["Si", 0.6611, 0.1464, 0.6598], ["Si", 0.2548, 0.9782, 0.8881], ["Ga", 0.3926, 0.2331, 0.8189], ["Si", 0.0122, 0.8052, 0.6616], ["O", 0.7489, 0.0873, 0.9276], ["O", 0.1466, 0.3463, 0.6452], ["O", 0.527, 0.3268, 0.6892], ["O", 0.638, 0.5413, 0.9182], ["O", 0.8461, 0.7287, 0.8486], ["O", 0.6628, 0.1589, 0.8348], ["O", 0.5049, 0.6106, 0.704], ["O", 0.2592, 0.3501, 0.8568], ["Ga", 0.3121, 0.0192, 0.673], ["O", 0.6821, 0.6693, 0.7494], ["Si", 0.19, 0.5933, 0.8912], ["O", 0.2779, 0.3079, 0.8024], ["O", 0.3086, 0.6174, 0.6523], ["O", 0.5346, 0.9314, 0.7378], ["Si", 0.1372, 0.2885, 0.7], ["O", 0.229, 0.0767, 0.7001], ["Si", 0.4716, 0.8927, 0.7704], ["O", 0.9741, 0.9325, 0.6553], ["O", 0.7191, 0.5834, 0.8009], ["O", 0.5034, 0.0435, 0.6464], ["O", 0.3466, 0.1826, 0.6492], ["O", 0.3601, 0.9411, 0.8701], ["O", 0.0359, 0.5131, 0.6488], ["Si", 0.1489, 0.4771, 0.6612], ["O", 0.8137, 0.8479, 0.9058], ["Si", 0.1082, 0.3391, 0.9255], ["Ga", 0.7503, 0.708, 0.9332], ["Ga", 0.6319, 0.2752, 0.8552], ["O", 0.5328, 0.8837, 0.8432], ["O", 0.7939, 0.0184, 0.8258], ["O", 0.5101, 0.2705, 0.9328], ["O", 0.0918, 0.839, 0.7877], ["Si", 0.9256, 0.1163, 0.846], ["O", 0.3019, 0.6747, 0.9625], ["O", 0.8875, 0.5684, 0.9154], ["Si", 0.8211, 0.2063, 0.9032], ["Si", 0.8201, 0.6021, 0.8288], ["O", 0.2327, 0.5134, 0.814], ["O", 0.9511, 0.6011, 0.8127], ["O", 0.6884, 0.4256, 0.7536], ["O", 0.7794, 0.1209, 0.6463], ["Si", 0.1825, 0.7002, 0.9492], ["O", 0.3177, 0.6827, 0.8697], ["O", 0.8423, 0.6563, 0.962], ["O", 0.6835, 0.8127, 0.9551], ["O", 0.7574, 0.3805, 0.9627], ["Si", 0.4967, 0.4105, 0.93], ["Si", 0.7375, 0.5784, 0.7661], ["Ga", 0.9201, 0.6283, 0.7144], ["Si", 0.5242, 0.0446, 0.7171], ["O", 0.698, 0.3103, 0.6499], ["O", 0.7414, 0.2894, 0.8906], ["O", 0.4762, 0.4702, 0.6485], ["O", 0.1362, 0.436, 0.6957], ["O", 0.525, 0.8606, 0.9005], ["O", 0.2676, 0.127, 0.8797], ["O", 0.1512, 0.2262, 0.733], ["Si", 0.2562, 0.5864, 0.7817], ["O", 0.2677, 0.0493, 0.8166], ["O", 0.3862, 0.9529, 0.6983], ["O", 0.9556, 0.3276, 0.9205], ["O", 0.2165, 0.4911, 0.9124], ["O", 0.4351, 0.3487, 0.7461], ["O", 0.169, 0.825, 0.9634], ["Si", 0.2419, 0.9789, 0.7856], ["O", 0.7722, 0.4689, 0.8512], ["O", 0.4043, 0.7299, 0.7794], ["O", 0.0925, 0.8613, 0.8866], ["O", 0.3497, 0.9312, 0.7746], ["Ga", 0.6847, 0.9075, 0.9186], ["O", 0.7363, 0.8454, 0.7029], ["Si", 0.0302, 0.6767, 0.7834], ["O", 0.995, 0.161, 0.6882], ["Ga", 0.2875, 0.3436, 0.7616], ["O", 0.5125, 0.2486, 0.7905], ["O", 0.0226, 0.5573, 0.9618], ["O", 0.041, 0.7802, 0.6945], ["Ga", 0.9432, 0.8711, 0.8736], ["O", 0.911, 0.6448, 0.7569], ["O", 0.4999, 0.069, 0.9637], ["Ga", 0.9096, 0.9762, 0.6941], ["Si", 0.1971, 0.3605, 0.8257], ["O", 0.0303, 0.2567, 0.8275], ["O", 0.8628, 0.1508, 0.8749], ["O", 0.2256, 0.0729, 0.7599], ["Ga", 0.4794, 0.6383, 0.6669], ["O", 0.4614, 0.4564, 0.961], ["O", 0.7468, 0.6071, 0.7004], ["O", 0.602, 0.9863, 0.7907], ["O", 0.2892, 0.1273, 0.9645], ["Ga", 0.8826, 0.4795, 0.8825], ["Si", 0.4364, 0.8464, 0.8716], ["Si", 0.6664, 0.6876, 0.7142], ["O", 0.8931, 0.6667, 0.6458], ["Ga", 0.7127, 0.419, 0.6856], ["O", 0.3232, 0.0012, 0.9201], ["Si", 0.5324, 0.288, 0.7569], ["Si", 0.409, 0.3274, 0.6696], ["O", 0.124, 0.3173, 0.9595], ["Si", 0.8665, 0.5267, 0.9483], ["O", 0.6565, 0.1321, 0.6947], ["O", 0.5267, 0.1647, 0.7374], ["O", 0.2914, 0.3339, 0.6879], ["O", 0.1338, 0.6236, 0.774], ["O", 0.1176, 0.2229, 0.9056]]}, "structure_after_r2scan": {"lattice_angstrom": [[9.567, 5.524, 0.0], [-9.567, 5.524, 0.0], [0.0, 0.0, 46.057]], "sites_fractional": [["Ga", 0.9979, 0.4968, 0.6098], ["Ga", 0.1674, 0.8337, 0.6073], ["Ga", 0.9926, 0.9892, 0.6128], ["Ga", 0.1606, 0.3293, 0.607], ["Ga", 0.3305, 0.6609, 0.6103], ["Ga", 0.332, 0.1644, 0.6084], ["Ga", 0.4981, 0.4942, 0.6081], ["Ga", 0.6587, 0.8248, 0.6106], ["Ga", 0.4982, 0.9989, 0.6073], ["Ga", 0.6693, 0.3272, 0.6091], ["Ga", 0.8344, 0.662, 0.608], ["Ga", 0.8291, 0.1599, 0.6086], ["N", 0.1672, 0.6659, 0.5957], ["N", 0.3316, 0.9998, 0.5943], ["N", 0.1601, 0.1585, 0.5968], ["N", 0.3329, 0.4973, 0.5946], ["N", 0.4935, 0.829, 0.5954], ["N", 0.5016, 0.3289, 0.5955], ["N", 0.6662, 0.6604, 0.5954], ["N", 0.8304, 0.9908, 0.5967], ["N", 0.6652, 0.1633, 0.5934], ["N", 0.832, 0.4942, 0.5951], ["N", 0.9997, 0.8327, 0.5947], ["N", 0.9924, 0.3282, 0.5942], ["Ga", 0.1672, 0.6664, 0.5531], ["Ga", 0.3335, 0.0002, 0.5524], ["Ga", 0.1647, 0.1645, 0.5536], ["Ga", 0.3336, 0.5005, 0.5526], ["Ga", 0.499, 0.8325, 0.5532], ["Ga", 0.501, 0.333, 0.5529], ["Ga", 0.6669, 0.6662, 0.5531], ["Ga", 0.8335, 0.9985, 0.5538], ["Ga", 0.667, 0.1668, 0.5522], ["Ga", 0.8334, 0.499, 0.5529], ["Ga", 0.9999, 0.8342, 0.5528], ["Ga", 0.9981, 0.3327, 0.5526], ["N", 0.0, 0.5, 0.5389], ["N", 0.1667, 0.8333, 0.5389], ["N", 0.0, 0.0, 0.5389], ["N", 0.1667, 0.3333, 0.5389], ["N", 0.3333, 0.6667, 0.5389], ["N", 0.3333, 0.1667, 0.5389], ["N", 0.5, 0.5, 0.5389], ["N", 0.6667, 0.8333, 0.5389], ["N", 0.5, 0.0, 0.5389], ["N", 0.6667, 0.3333, 0.5389], ["N", 0.8333, 0.6667, 0.5389], ["N", 0.8333, 0.1667, 0.5389], ["Ga", 0.0, 0.5, 0.4964], ["Ga", 0.1667, 0.8333, 0.4964], ["Ga", 0.0, 0.0, 0.4964], ["Ga", 0.1667, 0.3333, 0.4964], ["Ga", 0.3333, 0.6667, 0.4964], ["Ga", 0.3333, 0.1667, 0.4964], ["Ga", 0.5, 0.5, 0.4964], ["Ga", 0.6667, 0.8333, 0.4964], ["Ga", 0.5, 0.0, 0.4964], ["Ga", 0.6667, 0.3333, 0.4964], ["Ga", 0.8333, 0.6667, 0.4964], ["Ga", 0.8333, 0.1667, 0.4964], ["N", 0.1667, 0.6667, 0.4825], ["N", 0.3333, 1.0, 0.4825], ["N", 0.1667, 0.1667, 0.4825], ["N", 0.3333, 0.5, 0.4825], ["N", 0.5, 0.8333, 0.4825], ["N", 0.5, 0.3333, 0.4825], ["N", 0.6667, 0.6667, 0.4825], ["N", 0.8333, 1.0, 0.4825], ["N", 0.6667, 0.1667, 0.4825], ["N", 0.8333, 0.5, 0.4825], ["N", 0.0, 0.8333, 0.4825], ["N", 1.0, 0.3333, 0.4825], ["Ga", 0.1667, 0.6667, 0.44], ["Ga", 0.3333, 1.0, 0.44], ["Ga", 0.1667, 0.1667, 0.44], ["Ga", 0.3333, 0.5, 0.44], ["Ga", 0.5, 0.8333, 0.44], ["Ga", 0.5, 0.3333, 0.44], ["Ga", 0.6667, 0.6667, 0.44], ["Ga", 0.8333, 1.0, 0.44], ["Ga", 0.6667, 0.1667, 0.44], ["Ga", 0.8333, 0.5, 0.44], ["Ga", 0.0, 0.8333, 0.44], ["Ga", 1.0, 0.3333, 0.44], ["N", 0.0, 0.5, 0.4261], ["N", 0.1667, 0.8333, 0.4261], ["N", 0.0, 0.0, 0.4261], ["N", 0.1667, 0.3333, 0.4261], ["N", 0.3333, 0.6667, 0.4261], ["N", 0.3333, 0.1667, 0.4261], ["N", 0.5, 0.5, 0.4261], ["N", 0.6667, 0.8333, 0.4261], ["N", 0.5, 0.0, 0.4261], ["N", 0.6667, 0.3333, 0.4261], ["N", 0.8333, 0.6667, 0.4261], ["N", 0.8333, 0.1667, 0.4261], ["Ga", 0.0, 0.5, 0.3836], ["Ga", 0.1667, 0.8333, 0.3836], ["Ga", 0.0, 0.0, 0.3836], ["Ga", 0.1667, 0.3333, 0.3836], ["Ga", 0.3333, 0.6667, 0.3836], ["Ga", 0.3333, 0.1667, 0.3836], ["Ga", 0.5, 0.5, 0.3836], ["Ga", 0.6667, 0.8333, 0.3836], ["Ga", 0.5, 0.0, 0.3836], ["Ga", 0.6667, 0.3333, 0.3836], ["Ga", 0.8333, 0.6667, 0.3836], ["Ga", 0.8333, 0.1667, 0.3836], ["N", 0.1667, 0.6667, 0.3697], ["N", 0.3333, 1.0, 0.3697], ["N", 0.1667, 0.1667, 0.3697], ["N", 0.3333, 0.5, 0.3697], ["N", 0.5, 0.8333, 0.3697], ["N", 0.5, 0.3333, 0.3697], ["N", 0.6667, 0.6667, 0.3697], ["N", 0.8333, 1.0, 0.3697], ["N", 0.6667, 0.1667, 0.3697], ["N", 0.8333, 0.5, 0.3697], ["N", 0.0, 0.8333, 0.3697], ["N", 1.0, 0.3333, 0.3697], ["H", 0.3333, 1.0, 0.3476], ["H", 0.1667, 0.1667, 0.3476], ["H", 0.3333, 0.5, 0.3476], ["H", 0.5, 0.8333, 0.3476], ["H", 0.6667, 0.6667, 0.3476], ["H", 0.6667, 0.1667, 0.3476], ["H", 0.8333, 0.5, 0.3476], ["H", 0.0, 0.8333, 0.3476], ["H", 1.0, 0.3333, 0.3476], ["Ga", 0.004, 0.5087, 0.0021], ["Ga", 0.1715, 0.8388, 0.0017], ["Ga", 0.0069, 0.0071, 0.0052], ["Ga", 0.1694, 0.3393, 0.997], ["Ga", 0.3328, 0.6696, 0.0003], ["Ga", 0.3335, 0.1671, 0.0013], ["Ga", 0.4961, 0.4947, 0.9983], ["Ga", 0.6632, 0.8289, 0.995], ["Ga", 0.4966, 0.0059, 0.9992], ["Ga", 0.6743, 0.3377, 0.9985], ["Ga", 0.8329, 0.6685, 0.0019], ["Ga", 0.8354, 0.172, 0.0039], ["N", 0.1685, 0.6704, 0.0163], ["N", 0.3333, 0.0017, 0.0164], ["N", 0.1681, 0.1753, 0.0146], ["N", 0.3332, 0.5016, 0.0133], ["N", 0.5052, 0.8395, 0.0117], ["N", 0.5058, 0.3335, 0.0134], ["N", 0.6635, 0.6669, 0.0126], ["N", 0.8328, 0.0003, 0.0112], ["N", 0.6699, 0.17, 0.0139], ["N", 0.8368, 0.5058, 0.0156], ["N", 0.0003, 0.8377, 0.0141], ["N", 0.0017, 0.3385, 0.0134], ["Ga", 0.1674, 0.6672, 0.0573], ["Ga", 0.3336, 0.0, 0.0572], ["Ga", 0.1687, 0.1697, 0.0569], ["Ga", 0.3333, 0.5002, 0.0555], ["Ga", 0.5007, 0.8345, 0.0549], ["Ga", 0.5017, 0.3339, 0.0557], ["Ga", 0.665, 0.6662, 0.0554], ["Ga", 0.8313, 0.9985, 0.0565], ["Ga", 0.6655, 0.1674, 0.0564], ["Ga", 0.8334, 0.5001, 0.057], ["Ga", 0.0005, 0.8326, 0.057], ["Ga", 0.0018, 0.3353, 0.0564], ["N", 0.0, 0.5, 0.0703], ["N", 0.1667, 0.8333, 0.0703], ["N", 0.0, 0.0, 0.0703], ["N", 0.1667, 0.3333, 0.0703], ["N", 0.3333, 0.6667, 0.0703], ["N", 0.3333, 0.1667, 0.0703], ["N", 0.5, 0.5, 0.0703], ["N", 0.6667, 0.8333, 0.0703], ["N", 0.5, 0.0, 0.0703], ["N", 0.6667, 0.3333, 0.0703], ["N", 0.8333, 0.6667, 0.0703], ["N", 0.8333, 0.1667, 0.0703], ["Ga", 0.0, 0.5, 0.1128], ["Ga", 0.1667, 0.8333, 0.1128], ["Ga", 0.0, 0.0, 0.1128], ["Ga", 0.1667, 0.3333, 0.1128], ["Ga", 0.3333, 0.6667, 0.1128], ["Ga", 0.3333, 0.1667, 0.1128], ["Ga", 0.5, 0.5, 0.1128], ["Ga", 0.6667, 0.8333, 0.1128], ["Ga", 0.5, 0.0, 0.1128], ["Ga", 0.6667, 0.3333, 0.1128], ["Ga", 0.8333, 0.6667, 0.1128], ["Ga", 0.8333, 0.1667, 0.1128], ["N", 0.1667, 0.6667, 0.1267], ["N", 0.3333, 1.0, 0.1267], ["N", 0.1667, 0.1667, 0.1267], ["N", 0.3333, 0.5, 0.1267], ["N", 0.5, 0.8333, 0.1267], ["N", 0.5, 0.3333, 0.1267], ["N", 0.6667, 0.6667, 0.1267], ["N", 0.8333, 1.0, 0.1267], ["N", 0.6667, 0.1667, 0.1267], ["N", 0.8333, 0.5, 0.1267], ["N", 0.0, 0.8333, 0.1267], ["N", 1.0, 0.3333, 0.1267], ["Ga", 0.1667, 0.6667, 0.1692], ["Ga", 0.3333, 1.0, 0.1692], ["Ga", 0.1667, 0.1667, 0.1692], ["Ga", 0.3333, 0.5, 0.1692], ["Ga", 0.5, 0.8333, 0.1692], ["Ga", 0.5, 0.3333, 0.1692], ["Ga", 0.6667, 0.6667, 0.1692], ["Ga", 0.8333, 1.0, 0.1692], ["Ga", 0.6667, 0.1667, 0.1692], ["Ga", 0.8333, 0.5, 0.1692], ["Ga", 0.0, 0.8333, 0.1692], ["Ga", 1.0, 0.3333, 0.1692], ["N", 0.0, 0.5, 0.1831], ["N", 0.1667, 0.8333, 0.1831], ["N", 0.0, 0.0, 0.1831], ["N", 0.1667, 0.3333, 0.1831], ["N", 0.3333, 0.6667, 0.1831], ["N", 0.3333, 0.1667, 0.1831], ["N", 0.5, 0.5, 0.1831], ["N", 0.6667, 0.8333, 0.1831], ["N", 0.5, 0.0, 0.1831], ["N", 0.6667, 0.3333, 0.1831], ["N", 0.8333, 0.6667, 0.1831], ["N", 0.8333, 0.1667, 0.1831], ["Ga", 0.0, 0.5, 0.2256], ["Ga", 0.1667, 0.8333, 0.2256], ["Ga", 0.0, 0.0, 0.2256], ["Ga", 0.1667, 0.3333, 0.2256], ["Ga", 0.3333, 0.6667, 0.2256], ["Ga", 0.3333, 0.1667, 0.2256], ["Ga", 0.5, 0.5, 0.2256], ["Ga", 0.6667, 0.8333, 0.2256], ["Ga", 0.5, 0.0, 0.2256], ["Ga", 0.6667, 0.3333, 0.2256], ["Ga", 0.8333, 0.6667, 0.2256], ["Ga", 0.8333, 0.1667, 0.2256], ["N", 0.1667, 0.6667, 0.2395], ["N", 0.3333, 1.0, 0.2395], ["N", 0.1667, 0.1667, 0.2395], ["N", 0.3333, 0.5, 0.2395], ["N", 0.5, 0.8333, 0.2395], ["N", 0.5, 0.3333, 0.2395], ["N", 0.6667, 0.6667, 0.2395], ["N", 0.8333, 1.0, 0.2395], ["N", 0.6667, 0.1667, 0.2395], ["N", 0.8333, 0.5, 0.2395], ["N", 0.0, 0.8333, 0.2395], ["N", 1.0, 0.3333, 0.2395], ["H", 0.3333, 1.0, 0.2616], ["H", 0.1667, 0.1667, 0.2616], ["H", 0.3333, 0.5, 0.2616], ["H", 0.5, 0.8333, 0.2616], ["H", 0.6667, 0.6667, 0.2616], ["H", 0.6667, 0.1667, 0.2616], ["H", 0.8333, 0.5, 0.2616], ["H", 0.0, 0.8333, 0.2616], ["H", 1.0, 0.3333, 0.2616], ["O", 0.05, 0.5081, 0.8719], ["O", 0.1669, 0.8719, 0.6476], ["Si", 0.2517, 0.2599, 0.8856], ["O", 0.4863, 0.3027, 0.8511], ["O", 0.9822, 0.9518, 0.729], ["Si", 0.6398, 0.0119, 0.8238], ["Si", 0.143, 0.0668, 0.7303], ["O", 0.1789, 0.6968, 0.9144], ["O", 0.6058, 0.7757, 0.6471], ["O", 0.2448, 0.4773, 0.7579], ["Si", 0.4029, 0.1128, 0.9443], ["O", 0.8663, 0.4488, 0.7026], ["O", 0.9991, 0.0329, 0.8556], ["O", 0.3758, 0.3716, 0.9058], ["Si", 0.6557, 0.142, 0.6598], ["Si", 0.2489, 0.9749, 0.8878], ["Ga", 0.3827, 0.2255, 0.8194], ["Si", 0.004, 0.8021, 0.6617], ["O", 0.7465, 0.0858, 0.9286], ["O", 0.1402, 0.3433, 0.645], ["O", 0.5192, 0.3179, 0.6892], ["O", 0.6334, 0.5401, 0.9181], ["O", 0.8399, 0.7247, 0.8491], ["O", 0.6589, 0.1566, 0.835], ["O", 0.4996, 0.6033, 0.7041], ["O", 0.251, 0.3471, 0.8572], ["Ga", 0.3008, 0.0149, 0.6737], ["O", 0.6766, 0.6608, 0.7496], ["Si", 0.1888, 0.5888, 0.8912], ["O", 0.2695, 0.3025, 0.803], ["O", 0.3059, 0.6132, 0.6522], ["O", 0.525, 0.9258, 0.7376], ["Si", 0.1317, 0.2854, 0.7001], ["O", 0.2189, 0.0725, 0.7005], ["Si", 0.4654, 0.8903, 0.7706], ["O", 0.968, 0.9301, 0.655], ["O", 0.7155, 0.5767, 0.8011], ["O", 0.5, 0.0388, 0.6461], ["O", 0.3392, 0.1778, 0.6492], ["O", 0.3488, 0.9319, 0.8695], ["O", 0.0344, 0.5133, 0.6485], ["Si", 0.1454, 0.475, 0.6613], ["O", 0.8082, 0.8465, 0.9056], ["Si", 0.1043, 0.3347, 0.9256], ["Ga", 0.7454, 0.7066, 0.9329], ["Ga", 0.6283, 0.2737, 0.8549], ["O", 0.5245, 0.8802, 0.8423], ["O", 0.7869, 0.0141, 0.826], ["O", 0.5089, 0.2709, 0.9331], ["O", 0.0846, 0.8372, 0.7849], ["Si", 0.9184, 0.1116, 0.8461], ["O", 0.2995, 0.6713, 0.9622], ["O", 0.8837, 0.5653, 0.9148], ["Si", 0.8167, 0.2028, 0.9036], ["Si", 0.8176, 0.5999, 0.829], ["O", 0.2246, 0.5086, 0.8139], ["O", 0.9527, 0.6064, 0.8132], ["O", 0.682, 0.4164, 0.7541], ["O", 0.7757, 0.1186, 0.6463], ["Si", 0.1812, 0.6982, 0.9488], ["O", 0.3176, 0.6773, 0.87], ["O", 0.8394, 0.655, 0.9615], ["O", 0.6785, 0.8103, 0.9551], ["O", 0.7567, 0.3803, 0.9625], ["Si", 0.4925, 0.4088, 0.9298], ["Si", 0.7317, 0.5699, 0.7664], ["Ga", 0.9136, 0.6208, 0.7144], ["Si", 0.5151, 0.0399, 0.7171], ["O", 0.6922, 0.3057, 0.6498], ["O", 0.7382, 0.2861, 0.8907], ["O", 0.4719, 0.465, 0.6485], ["O", 0.1309, 0.4327, 0.6956], ["O", 0.523, 0.865, 0.9], ["O", 0.2621, 0.1234, 0.8787], ["O", 0.1467, 0.2253, 0.7332], ["Si", 0.2514, 0.5838, 0.7819], ["O", 0.2563, 0.0416, 0.8169], ["O", 0.3785, 0.9485, 0.6978], ["O", 0.9529, 0.325, 0.9204], ["O", 0.2138, 0.4869, 0.9128], ["O", 0.4316, 0.349, 0.7466], ["O", 0.1713, 0.8252, 0.9629], ["Si", 0.2355, 0.9763, 0.7854], ["O", 0.7727, 0.4648, 0.8507], ["O", 0.3991, 0.7283, 0.7801], ["O", 0.0858, 0.8597, 0.8879], ["O", 0.3439, 0.9291, 0.7746], ["Ga", 0.681, 0.9071, 0.9182], ["O", 0.7316, 0.836, 0.7023], ["Si", 0.0261, 0.6746, 0.783], ["O", 0.9896, 0.1572, 0.6883], ["Ga", 0.2824, 0.3402, 0.7622], ["O", 0.5002, 0.2386, 0.7905], ["O", 0.0208, 0.5577, 0.9614], ["O", 0.0299, 0.7763, 0.6947], ["Ga", 0.9379, 0.8689, 0.8736], ["O", 0.9039, 0.6348, 0.7568], ["O", 0.4973, 0.0665, 0.9633], ["Ga", 0.9043, 0.9729, 0.6952], ["Si", 0.1891, 0.3562, 0.8259], ["O", 0.022, 0.2531, 0.8279], ["O", 0.856, 0.1431, 0.8756], ["O", 0.2235, 0.0752, 0.7602], ["Ga", 0.4767, 0.634, 0.6672], ["O", 0.4562, 0.4552, 0.9608], ["O", 0.7389, 0.5967, 0.7004], ["O", 0.5979, 0.9871, 0.7902], ["O", 0.2869, 0.1249, 0.9642], ["Ga", 0.8814, 0.4746, 0.8823], ["Si", 0.4311, 0.8431, 0.8711], ["Si", 0.6609, 0.6791, 0.7145], ["O", 0.8867, 0.664, 0.6457], ["Ga", 0.7049, 0.4088, 0.6865], ["O", 0.3232, 0.0028, 0.9194], ["Si", 0.5238, 0.2822, 0.7573], ["Si", 0.4033, 0.3227, 0.6698], ["O", 0.118, 0.3114, 0.9598], ["Si", 0.8645, 0.5262, 0.9478], ["O", 0.6481, 0.1284, 0.6947], ["O", 0.5155, 0.1595, 0.7371], ["O", 0.2852, 0.3303, 0.6875], ["O", 0.1289, 0.6202, 0.7737], ["O", 0.1136, 0.2175, 0.9061]]}, "definitions": "The barrier for holes is the channel's valence edge less the insulator's, and that for electrons is the insulator's conduction edge less the channel's. By our own rule, the glass's valence edge passes over one filled level for every 20 anions, which in oxides usually puts it 0.2 to 0.7 eV under the highest, and with nitrogen can put it further. Its conduction edge passes over up to as many empty levels that are spread over fewer than ten atoms.", "run_times": ["r²SCAN and HSE06 on the channel's crystal (4 atoms): 11 s on 16 vCPUs (Intel Xeon).", "melt, quench and vibrations of the glass with PET-MAD, 6 runs (114 atoms): 1,283 to 2,801 s each on 4 vCPUs (AMD EPYC, Intel Xeon).", "r²SCAN relaxation of the glass in the DFT code, 6 runs (114 atoms): 145 to 784 s each on 16 vCPUs (AMD EPYC, Intel Xeon).", "levels of the glass in the DFT code, once with HSE06 and twice with dielectric-dependent PBE0, 6 runs (114 atoms): 273 to 791 s each on 16 vCPUs (AMD EPYC, Intel Xeon).", "melt and quench of the insulator on the channel with PET-MAD, 10 runs (291 atoms): 973 to 1,853 s each on 16 vCPUs (AMD EPYC, Intel Xeon).", "r²SCAN relaxation of the stack in the DFT code, 10 runs (381 atoms): 405 to 937 s each on 16 vCPUs (AMD EPYC, Intel Xeon)."]}